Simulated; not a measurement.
{"formula": "Rb4PbU3O12", "space_group": "Im-3m", "property": "refractive index and optical absorption", "method": {"name": "r²SCAN with spin–orbit coupling, by independent particles, with the shift that would give HSE06's gap without the coupling, and without excitons, local fields or phonons", "program": "dft", "known_error": "In our tests it missed 15 measured gaps of compounds of Tl, Pb or Bi by 0.4 eV on average, mostly too low, and eight refractive indices were 4% too high."}, "notes": ["Each transition is smeared by 0.1 eV, which limits how well an onset is placed.", "The remaining notes are on the crystal's structure and ground state.", "Where empty 5f levels set the gap, that in r²SCAN can be far narrower than a hybrid functional's, and we haven't tested it against measurement.", "With spin–orbit coupling a gap in r²SCAN is usually too narrow, so it needn't be nearer the real one than the gap without."], "caution": "Some of these results are doubtful; see the notes after them.", "structure": {"cell": {"a": 8.787}, "sites": [["Rb", "8c", 0.25, 0.25, 0.25], ["Pb", "2a", 0, 0, 0], ["U", "6b", 0, 0.5, 0.5], ["O", "12d", 0.25, 0, 0.5], ["O", "12e", 0.2806, 0, 0]], "relaxed_in": "r²SCAN", "starting_structure": "a calculated one from the Alexandria database"}, "values": {"refractive_index_at_long_wavelengths": 2.06, "electronic_permittivity": 4.23, "refractive_index_at_589_nm": 2.13, "abbe_number": 20, "onset_of_direct_absorption_at_1_per_μm_eV": 3.55, "onset_above_band_gap_eV": 0.33, "onset_of_direct_absorption_at_10_per_μm_eV": 4.12, "direct_absorption_at_589_nm_per_μm": 0, "efficiency_of_an_ideal_solar_cell_0.5_μm_thick_by_direct_absorption_percent": 1.4}, "ground_state": {"method": "r²SCAN", "program": "dft", "energy_above_hull_meV_per_atom": 0, "magnetic_order": "none"}, "notes_on_the_results": {"notes": ["Every transition is moved up by 1.60 eV, which without the coupling would make the least direct gap 3.57 eV, as in HSE06. The coupling narrows r²SCAN's least direct gap by 0.22 eV, to 1.74 eV, which the shift makes 3.34 eV. It narrows r²SCAN's band gap by 0.26 eV, and the same change turns the 3.48 eV in HSE06 into 3.22 eV. The calculated cell is nearly 4 copies of a smaller one, whose bands it folds together, so the least direct gap here may be an indirect gap of that smaller cell.", "Up to 10 eV, the mean ε₂, smoothed by 0.1 eV, has peaks of 2.3 at 4.4 eV, 4.2 at 5.9 eV, 4.5 at 6.6 eV and 4.3 at 8.4 eV.", "Without the coupling, by the same functional and shift, absorption would reach 1 per μm at 4.21 eV, which is 0.73 eV above its band gap of 3.48 eV; the index at 589 nm would be 2.12; the Abbe number would be 21.3; a film's efficiency would be 0.0%.", "With an empty 5f shell, the real absorption can begin far under HSE06's gap. UO₃'s begins about 1 eV under it (Wei et al., Chem. Sci. 16, 6744, 2025), and uranyl salts absorb from 2.5 eV (Skrodzki et al., Sci. Rep. 8, 11629, 2018), though our HSE06 gives UO₂F₂ a gap of 5.0 eV. r²SCAN misplaces the f levels of uranium, so the transitions from or to them are unreliable.", "HSE06's own gap with the coupling is 3.05 eV, where this spectrum takes 3.22."]}, "run_times": {"this_property": ["HSE06 single point with band energies (20 atoms, 3×3×3 k-mesh, bands at 3 k-points): 53 s on 16 vCPUs (AMD EPYC).", "r²SCAN+SOC single point with band energies (20 atoms, 3×3×3 k-mesh, with a search for the band edges over many further k-points): 8 s on 16 vCPUs (AMD EPYC).", "r²SCAN+SOC single point with independent-particle optics (20 atoms, 4×4×4 k-mesh, 24×24×24 k-mesh for the optics, 210 empty bands): 47 min on 32 vCPUs (AMD EPYC).", "r²SCAN single point with independent-particle optics (20 atoms, 4×4×4 k-mesh, 24×24×24 k-mesh for the optics, 187 bands): 77 s on 16 vCPUs (AMD EPYC).", "r²SCAN single point with independent-particle optics (20 atoms, 4×4×4 k-mesh, 187 bands, k·p interpolation between the k-points): 44 s on 4 vCPUs (AMD EPYC).", "Together these used 26 vCPU-hours."]}}